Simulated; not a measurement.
{"series": "A free film of a compound in the phase body-centred tetragonal (P4₂/mnm) with (100) faces, 2 layers of cations thick, at its crystal's own lattice, bare", "what_changes": "the compound", "about": "These values are gathered from the members' own records, and the series may have further members that aren't given here. A pair of members is compared in the methods that have both. The methods disagree on it if two put it in opposite orders, each by more than any stated margin, and it's otherwise too close to tell if one is within that margin. Signs are counted likewise. A percentage is null where the mean size is within the margin. Agreement between methods doesn't show that they're right.", "quantities": [{"quantity": "the mean surface energy of its two faces, in J/m²", "methods_and_checks": ["Single points, in VASP unless another code is named, on r²SCAN+rVV10 structures that the learned potential PET-MAD searched, at 0 K with static nuclei. One-shot HSE06 is HSE06's energy and levels on r²SCAN+rVV10's orbitals, without self-consistency. r²SCAN+rVV10's bare surface energies, as means over Wulff shapes, against 17 measured on oxides, nearly all by calorimetry on powders: 28% off on average (our mark is 25%), and 7 are too large in size; the changes between them are 79% off (mark 50%), and 37 of 49 go the right way. This missed our marks. The measurements disagree too: monoclinic ZrO2 has 3.45 J/m² by its heat of solution (Radha et al., 2009), and 1.93 by that of adsorbing water (Drazin and Castro, 2015). r²SCAN+rVV10's shifts of the outer atoms, against 18 from diffraction on TiO2, Al2O3, MgO and ZnO: 64% off on average (our mark is 40%), and 12 are too large in size; 16 of 18 have the right sign. This missed our marks. A search with twice the effort, from another seed, found a lower form, by over 0.02 J/m², in 0 of 40 bare films that keep their phase. The largest gain was 0.00 J/m², or 0% of their mean surface energy. The records give the forms so found, but a film with no such start may have missed as much."], "members": [{"member": "AlN", "note": "It has left its phase, as it was cut."}, {"member": "GaN", "r²SCAN+rVV10": 1.346, "r²SCAN": 1.161, "PBEsol": 1.074, "LDA": 1.175, "one-shot HSE06": 1.043, "HSE06": 1.042}, {"member": "ZnO", "r²SCAN+rVV10": 0.857, "r²SCAN": 0.712, "PBEsol": 0.618, "LDA": 0.697, "one-shot HSE06": 0.605, "HSE06": 0.608}], "agreement": {"margin": 0.02, "all methods": {"on_each_member's_sign": {"agree": 2, "disagree": 0}, "on_each_pair's_order": {"agree": 1, "disagree": 0}}, "r²SCAN against r²SCAN+rVV10": {"on_each_member's_sign": {"agree": 2, "disagree": 0}, "on_each_pair's_order": {"agree": 1, "disagree": 0}, "mean_difference": -0.165, "mean_absolute_difference_as_percent_of_the_mean_size": 15.0, "mean_absolute_difference_in_changes_between_members_as_percent_of_their_mean_size": 8.2}, "PBEsol against r²SCAN+rVV10": {"on_each_member's_sign": {"agree": 2, "disagree": 0}, "on_each_pair's_order": {"agree": 1, "disagree": 0}, "mean_difference": -0.256, "mean_absolute_difference_as_percent_of_the_mean_size": 23.2, "mean_absolute_difference_in_changes_between_members_as_percent_of_their_mean_size": 6.7}, "LDA against r²SCAN+rVV10": {"on_each_member's_sign": {"agree": 2, "disagree": 0}, "on_each_pair's_order": {"agree": 1, "disagree": 0}, "mean_difference": -0.166, "mean_absolute_difference_as_percent_of_the_mean_size": 15.0, "mean_absolute_difference_in_changes_between_members_as_percent_of_their_mean_size": 2.2}, "one-shot HSE06 against r²SCAN+rVV10": {"on_each_member's_sign": {"agree": 2, "disagree": 0}, "on_each_pair's_order": {"agree": 1, "disagree": 0}, "mean_difference": -0.278, "mean_absolute_difference_as_percent_of_the_mean_size": 25.2, "mean_absolute_difference_in_changes_between_members_as_percent_of_their_mean_size": 10.4}, "HSE06 against r²SCAN+rVV10": {"on_each_member's_sign": {"agree": 2, "disagree": 0}, "on_each_pair's_order": {"agree": 1, "disagree": 0}, "mean_difference": -0.277, "mean_absolute_difference_as_percent_of_the_mean_size": 25.1, "mean_absolute_difference_in_changes_between_members_as_percent_of_their_mean_size": 11.2}}}, {"quantity": "the film's energy over the compound's usual crystal, in meV per cation", "methods_and_checks": ["Single points, in VASP unless another code is named, on r²SCAN+rVV10 structures that the learned potential PET-MAD searched, at 0 K with static nuclei. One-shot HSE06 is HSE06's energy and levels on r²SCAN+rVV10's orbitals, without self-consistency. r²SCAN+rVV10's bare surface energies, as means over Wulff shapes, against 17 measured on oxides, nearly all by calorimetry on powders: 28% off on average (our mark is 25%), and 7 are too large in size; the changes between them are 79% off (mark 50%), and 37 of 49 go the right way. This missed our marks. The measurements disagree too: monoclinic ZrO2 has 3.45 J/m² by its heat of solution (Radha et al., 2009), and 1.93 by that of adsorbing water (Drazin and Castro, 2015). r²SCAN+rVV10's shifts of the outer atoms, against 18 from diffraction on TiO2, Al2O3, MgO and ZnO: 64% off on average (our mark is 40%), and 12 are too large in size; 16 of 18 have the right sign. This missed our marks. A search with twice the effort, from another seed, found a lower form, by over 0.02 J/m², in 0 of 40 bare films that keep their phase. The largest gain was 0.00 J/m², or 0% of their mean surface energy. The records give the forms so found, but a film with no such start may have missed as much."], "members": [{"member": "AlN", "note": "It has left its phase, as it was cut.", "r²SCAN+rVV10": 893.4, "r²SCAN": 801.6, "PBEsol": 802.0, "LDA": 825.3, "one-shot HSE06": 752.9, "HSE06": 751.4}, {"member": "GaN", "r²SCAN+rVV10": 858.2, "r²SCAN": 744.7, "PBEsol": 698.4, "LDA": 764.3, "one-shot HSE06": 671.8, "HSE06": 670.6}, {"member": "ZnO", "r²SCAN+rVV10": 554.6, "r²SCAN": 462.4, "PBEsol": 406.5, "LDA": 461.7, "one-shot HSE06": 388.4, "HSE06": 388.0}], "agreement": {"margin": 3.0, "all methods": {"on_each_member's_sign": {"agree": 3, "disagree": 0}, "on_each_pair's_order": {"agree": 3, "disagree": 0}}, "r²SCAN against r²SCAN+rVV10": {"on_each_member's_sign": {"agree": 3, "disagree": 0}, "on_each_pair's_order": {"agree": 3, "disagree": 0}, "mean_difference": -99.2, "mean_absolute_difference_as_percent_of_the_mean_size": 12.9, "mean_absolute_difference_in_changes_between_members_as_percent_of_their_mean_size": 6.4}, "PBEsol against r²SCAN+rVV10": {"on_each_member's_sign": {"agree": 3, "disagree": 0}, "on_each_pair's_order": {"agree": 3, "disagree": 0}, "mean_difference": -133.0, "mean_absolute_difference_as_percent_of_the_mean_size": 17.3, "mean_absolute_difference_in_changes_between_members_as_percent_of_their_mean_size": 20.2}, "LDA against r²SCAN+rVV10": {"on_each_member's_sign": {"agree": 3, "disagree": 0}, "on_each_pair's_order": {"agree": 3, "disagree": 0}, "mean_difference": -85.0, "mean_absolute_difference_as_percent_of_the_mean_size": 11.1, "mean_absolute_difference_in_changes_between_members_as_percent_of_their_mean_size": 7.6}, "one-shot HSE06 against r²SCAN+rVV10": {"on_each_member's_sign": {"agree": 3, "disagree": 0}, "on_each_pair's_order": {"agree": 3, "disagree": 0}, "mean_difference": -164.0, "mean_absolute_difference_as_percent_of_the_mean_size": 21.4, "mean_absolute_difference_in_changes_between_members_as_percent_of_their_mean_size": 13.5}, "HSE06 against r²SCAN+rVV10": {"on_each_member's_sign": {"agree": 3, "disagree": 0}, "on_each_pair's_order": {"agree": 3, "disagree": 0}, "mean_difference": -165.0, "mean_absolute_difference_as_percent_of_the_mean_size": 21.5, "mean_absolute_difference_in_changes_between_members_as_percent_of_their_mean_size": 13.5}}}, {"quantity": "the film's gap, in eV", "methods_and_checks": ["Single points, in VASP unless another code is named, on r²SCAN+rVV10 structures that the learned potential PET-MAD searched, at 0 K with static nuclei. One-shot HSE06 is HSE06's energy and levels on r²SCAN+rVV10's orbitals, without self-consistency. The crystals' ionisation energies in HSE06, one-shot or self-consistent, against 9 from photoemission on oxides and GaN: 7% off on average (our mark is 10%), and 3 are too large in size; the changes between them are 71% off (mark 50%), and 24 of 27 go the right way. This missed our marks. A search with twice the effort, from another seed, found a lower form, by over 0.02 J/m², in 0 of 40 bare films that keep their phase. The largest gain was 0.00 J/m², or 0% of their mean surface energy. The records give the forms so found, but a film with no such start may have missed as much. One-shot gaps are wider than self-consistent ones by 10% in TiO2, 32% in CeO2, and within 5% of them in our other compounds that had both."], "members": [{"member": "AlN", "note": "It has left its phase, as it was cut.", "r²SCAN+rVV10": 4.47, "one-shot HSE06": 5.11, "HSE06": 5.1}, {"member": "GaN", "r²SCAN+rVV10": 2.6, "one-shot HSE06": 3.49, "HSE06": 3.48}, {"member": "ZnO", "r²SCAN+rVV10": 1.79, "one-shot HSE06": 3.22, "HSE06": 3.1}], "agreement": {"margin": 0.05, "all methods": {"on_each_member's_sign": {"agree": 3, "disagree": 0}, "on_each_pair's_order": {"agree": 3, "disagree": 0}}, "one-shot HSE06 against r²SCAN+rVV10": {"on_each_member's_sign": {"agree": 3, "disagree": 0}, "on_each_pair's_order": {"agree": 3, "disagree": 0}, "mean_difference": 0.987, "mean_absolute_difference_as_percent_of_the_mean_size": 33.4, "mean_absolute_difference_in_changes_between_members_as_percent_of_their_mean_size": 29.5}, "HSE06 against r²SCAN+rVV10": {"on_each_member's_sign": {"agree": 3, "disagree": 0}, "on_each_pair's_order": {"agree": 3, "disagree": 0}, "mean_difference": 0.94, "mean_absolute_difference_as_percent_of_the_mean_size": 31.8, "mean_absolute_difference_in_changes_between_members_as_percent_of_their_mean_size": 25.4}}}, {"quantity": "the crystal's ionisation energy through the film's faces, as their mean, in eV", "methods_and_checks": ["Single points, in VASP unless another code is named, on r²SCAN+rVV10 structures that the learned potential PET-MAD searched, at 0 K with static nuclei. One-shot HSE06 is HSE06's energy and levels on r²SCAN+rVV10's orbitals, without self-consistency. The crystals' ionisation energies in HSE06, one-shot or self-consistent, against 9 from photoemission on oxides and GaN: 7% off on average (our mark is 10%), and 3 are too large in size; the changes between them are 71% off (mark 50%), and 24 of 27 go the right way. This missed our marks. A search with twice the effort, from another seed, found a lower form, by over 0.02 J/m², in 0 of 40 bare films that keep their phase. The largest gain was 0.00 J/m², or 0% of their mean surface energy. The records give the forms so found, but a film with no such start may have missed as much. One-shot gaps are wider than self-consistent ones by 10% in TiO2, 32% in CeO2, and within 5% of them in our other compounds that had both."], "members": [{"member": "AlN", "note": "It has left its phase, as it was cut."}, {"member": "GaN", "r²SCAN+rVV10": 5.69, "one-shot HSE06": 6.23, "HSE06": 6.09}, {"member": "ZnO", "r²SCAN+rVV10": 5.77, "one-shot HSE06": 6.86, "HSE06": 6.55}], "agreement": {"margin": 0.05, "all methods": {"on_each_member's_sign": {"agree": 2, "disagree": 0}, "on_each_pair's_order": {"agree": 1, "disagree": 0}}, "one-shot HSE06 against r²SCAN+rVV10": {"on_each_member's_sign": {"agree": 2, "disagree": 0}, "on_each_pair's_order": {"agree": 1, "disagree": 0}, "mean_difference": 0.815, "mean_absolute_difference_as_percent_of_the_mean_size": 14.2, "mean_absolute_difference_in_changes_between_members_as_percent_of_their_mean_size": 687.5}, "HSE06 against r²SCAN+rVV10": {"on_each_member's_sign": {"agree": 2, "disagree": 0}, "on_each_pair's_order": {"agree": 1, "disagree": 0}, "mean_difference": 0.59, "mean_absolute_difference_as_percent_of_the_mean_size": 10.3, "mean_absolute_difference_in_changes_between_members_as_percent_of_their_mean_size": 475.0}}}, {"quantity": "the mean surface stress, in N/m", "methods_and_checks": ["Single points, in VASP unless another code is named, on r²SCAN+rVV10 structures that the learned potential PET-MAD searched, at 0 K with static nuclei. One-shot HSE06 is HSE06's energy and levels on r²SCAN+rVV10's orbitals, without self-consistency. It hasn't been checked against measurements. A search with twice the effort, from another seed, found a lower form, by over 0.02 J/m², in 0 of 40 bare films that keep their phase. The largest gain was 0.00 J/m², or 0% of their mean surface energy. The records give the forms so found, but a film with no such start may have missed as much."], "members": [{"member": "AlN", "note": "It has left its phase, as it was cut."}, {"member": "GaN", "r²SCAN+rVV10": -2.11}, {"member": "ZnO", "r²SCAN+rVV10": -2.14}]}]}